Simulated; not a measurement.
{"title": "Selective deposition: binding and first reactions of Ru(dmbd)(CO)₃ [tricarbonyl(2,3-dimethylbutadiene)ruthenium] on Si₀.₅Ge₀.₅(100)-(2×1), with one H on each dimer atom", "notation": "A star marks what is bound to the surface. ·H marks a molecule or ligand that has taken up a hydrogen. dmbd is 2,3-dimethylbutadiene and CO is carbonyl.", "series": [{"series": "Selective deposition: Ru(dmbd)(CO)₃ [tricarbonyl(2,3-dimethylbutadiene)ruthenium] on each surface", "what_changes": "the surface"}, {"series": "Selective deposition: each precursor on Si₀.₅Ge₀.₅(100)-(2×1), with one H on each dimer atom", "what_changes": "the precursor"}], "method": {"slab": "The slab was cut from the bulk crystal, with 7 atomic layers and an H-capped back. The lowest 2 layers and their H are held. For this record DFT relaxed all but the 32 held atoms of the slab's 80 (Ge₂₈Si₂₈H₂₄), in a periodic cell of 11.07 by 11.07 Å at 90° (1.22 nm²) that is 32.5 Å high.", "dft": "Plane-wave PAW DFT, with a cutoff of 540 eV (around which the plane waves fade out), a 2×2 mesh of k-points shifted from Γ by 0.5 and 0.5 of a step, Gaussian smearing of 0.01 eV and a dipole correction. Each gas is one molecule in a box, at the same cutoff. Structures were converged on r²SCAN+rVV10's own forces, to 0.03 eV/Å unless a doubt says otherwise, by our optimiser, in which a learned potential only chooses the next point. Each energy is then a single point with a search for lower electronic states, magnetic ones included. The values in HSE06-D3(BJ), optB88-vdW, rev-vdW-DF2 and ωB97M-V are such single points on r²SCAN+rVV10's structures, and not those methods' own minima or saddles.", "search_for_poses": "Poses of the whole molecule were proposed by the learned potential PET-MAD-S 1.6.0 and another learned potential, from 240 starts and by brief heating. DFT relaxed 6 of the lowest. The bound state is the lowest that stayed whole, of those and of the reactions' own starts, and a lower one may exist.", "search_for_reactions": "The sorts of reaction were chosen by rule, from the molecule's groups and the face's sites. Each was searched with the potential PET-MAD (PET-MAD-S 1.6, learned from r²SCAN without spin), with D3(BJ) added, from many docked starts at a few sites of each kind and from the lowest poses, by climbing from half-made bonds and by driving them. A second search with a learned potential proposed further paths. DFT followed the likeliest paths of the likeliest sorts, going by their tops and by how firmly their products are held. A product is its own path's, and a lower one may lie at another site. A saddle has a negative curvature in DFT, and was followed down on both sides. No barrier was searched for between the gas, the bound state and a path's own start. A lower path, or another reaction altogether, may exist.", "warnings": "The optimiser's points go through the program's interface for dynamics, which can warn of a trajectory's energy whenever the search jumps to an unrelated structure. A real change of electronic state at a given structure shows against its single point, and is then listed as a doubt.", "states": "All of these are r²SCAN+rVV10's, unless a key names another method. An atom's number is its place in the cell, and a bonded neighbour is any atom within about 1.3 times the sum of the covalent radii, which at a saddle can be a mere contact. Energies count from the surface before the step, with any arriving gas far away. An imaginary wavenumber is from DFT's curvature along a direction that the optimiser's model gave, so its size is a lower limit. Bader's charges are left out where their basins were doubtful, and on a slab with covalent bonds between like atoms, where their signs can mislead. Löwdin's are on another scale, and are too positive by the electrons that their orbitals miss, as their mean shows. A slab's gap and edges are those of the whole thin slab at its k-points, surface states and underside included, so they aren't the material's own. Those points omit Γ, so they can overstate even the slab's gap, and serve only to compare states. Where a molecule has no bound empty level, its LUMO is a state of its box. The dipole is the whole cell's, and is positive where its positive end is on top. Lists of vibrations hold the other atoms still, and so can give a smaller imaginary one. Positions are those of the molecule and the atoms that hold it, with the vacuum along +z."}, "known_errors": ["This method's transition states missed our check against measurements: r²SCAN+rVV10 put 18 of 19, mostly of small molecules on silicon and metals, lower against the gas than experiments do, and was off by 0.38 eV on average (76% of their mean size, or 3.7 decades in a rate at 250 °C), and rev-vdW-DF2 by 0.30 eV (59%). A second check judged r²SCAN+rVV10's mean errors by pass marks that we fixed beforehand. Its measurements are mostly of small molecules, and its desorptions mostly of weakly bound ones, near 200 K. The 55 free-energy barriers to desorption from metals were 22% off, mostly too high, which passes, but is no better than guessing one value for all (rev-vdW-DF2 was 30% off, mostly too low, and misses). Without Au and Ag r²SCAN+rVV10's error is 32%, which would miss. The 31 on bare oxides and graphite were 18% off, which passes (rev-vdW-DF2 was 29% off, and misses). The 20 prefactors of desorption were 1.5 decades off, mostly too high, which only just passes, but is no better than guessing one value for all. The 16 free-energy barriers to a first reaction on metals were 26% off, mostly too low, which misses (rev-vdW-DF2 was 26% off, mostly too low, and misses). The 14 free-energy barriers to a layer's decomposition on metals were 51% off, mostly too high, which misses, and is no better than guessing one value for all (rev-vdW-DF2 was 50% off, and misses). The worst was four times too high, in a perfect layer that left its fragments no free site, and 3 more layers gave no value. The 10 chances that a precursor reacts at a collision were 4.2 decades off, too high in 8, which misses, and is no better than guessing one value for all (rev-vdW-DF2 was 4.0 decades off, too high in 8, and misses). About half of those references are our estimates from the dose that saturates a face, whereas the calculation is for its best site. The 12 chances that H₂ or CH₄ reacts at a collision with a metal were 1.6 decades off, too high in 12, which passes (rev-vdW-DF2 was 1.0 decades off, too high in 10, and passes). The 43 full layers' densities were 27% off, which misses. On metals the outcome was right for 42 of 43 molecules that react on heating, and 18 of 27 that leave whole, which misses. Another 5 of its slowest cases hadn't ended. No rate was checked for a precursor of Mo, Ru or Hf, on a native oxide, or for any precursor on a layer.", "In r²SCAN+rVV10, 39 bound states moved by 0.02 eV on average (1% of the binding), and by 0.2 eV at most. The tops of 34 fastest reactions moved by 0.11 eV (11% of the barrier): four were lower by 0.1 to 0.5 eV, and three were higher, the worst by 0.8 and 1.2 eV. Once a slower reaction's top fell by 0.5 eV, which made it the fastest. Both searches share their potentials and their rules for sites, so they can miss the same path.", "Outside the rates, energies are electronic ones, extrapolated to no smearing, with no zero-point, thermal or entropy terms and no spin–orbit coupling. They hold for this slab and coverage, and the slab's size wasn't varied for this case.", "The face is one ideal slab, without steps, defects or impurities other than any that its description names, and it carries one such molecule in each cell.", "These are calculated steps on ideal slabs, and no forecast of whether or where a film grows, even where the methods agree. A rule that we built on such steps called 22 of 50 published cases of selective deposition rightly (44%), where always saying “no selectivity” gets 25.", "Our H-terminated SiGe(100) is taken to keep all its H, but a dimer's loss of H₂ costs only 1.7 eV on average in r²SCAN+rVV10. So a hot face has some bare dimers, whose reactions are left out, and can outweigh those that are given."], "doubts": ["The alloy is one random arrangement, with each layer half Ge and every dimer Si–Ge, whereas Ge gathers at a real face.", "Some of these results are doubtful; see the notes after them."], "binding": {"value": {"quantity": "adsorption energy, which is negative where it binds. With its sign turned it's the barrier to desorption, if none lies in the way of adsorption", "eV": {"r²SCAN+rVV10": -0.57, "HSE06-D3(BJ)": -0.7, "optB88-vdW": -0.73, "rev-vdW-DF2": -0.51, "ωB97M-V": -0.7}, "agreement": "The slab's 5 methods with dispersion agree on the sign, and span 0.22 eV, or 39% of r²SCAN+rVV10's value."}, "relaxed_poses_above_the_lowest_in_r²SCAN+rVV10_eV": "0.00, 0.00, 0.00, 0.01, 0.08, 0.19. These are the relaxations' own energies, before any search for a lower magnetic state.", "held_by": "no bond or hydrogen bond, going by distances", "shortest_distances_Å": {"its Ru to the face's H": 3.13}, "states": {"the surface alone": {"bonded_neighbours_Å": {"H73": "Si49 1.49"}, "loewdin_charges_e": {"H73": -0.04, "mean of all atoms": 0.03}, "gap_eV": {"r²SCAN+rVV10": 1.68, "HSE06-D3(BJ)": 2.07}, "band_edges_from_the_vacuum_eV": {"r²SCAN+rVV10": {"highest_filled": -5.06, "lowest_empty": -3.38}, "HSE06-D3(BJ)": {"highest_filled": -5.27, "lowest_empty": -3.2}}, "dipole_e_Å": 0.01}, "the free molecule": {"bonded_neighbours_Å": {"Ru81": "C100 1.91, C98 1.91, C102 1.91, C87 2.20, C82 2.20, C85 2.21, C83 2.21", "C100": "O101 1.15, Ru81 1.91"}, "loewdin_charges_e": {"Ru81": 0.75, "C100": 0.2, "mean of all atoms": 0.05}, "homo_lumo_gap_eV": {"r²SCAN+rVV10": 4.22, "HSE06-D3(BJ)": 5.02}}, "the bound molecule": {"bonded_neighbours_Å": {"H73": "Si49 1.49", "Ru81": "C100 1.91, C98 1.91, C102 1.91, C87 2.20, C82 2.20, C83 2.22, C85 2.22", "C100": "O101 1.15, Ru81 1.91"}, "loewdin_charges_e": {"H73": -0.08, "Ru81": 0.76, "C100": 0.19, "mean of all atoms": 0.04}, "gap_eV": {"r²SCAN+rVV10": 1.67, "HSE06-D3(BJ)": 2.07}, "dipole_e_Å": 0.2}}, "vibrations": {"method": "r²SCAN+rVV10, harmonic, with imaginary wavenumbers written as negative", "moving_atoms": "C9H10O3Ru", "zero_point_energy_less_the_reactants_eV": 0.01, "wavenumbers_per_cm": [3193, 3192, 3122, 3115, 3113, 3111, 3084, 3083, 3015, 3015, 2090, 2032, 2000, 1510, 1503, 1491, 1485, 1469, 1465, 1435, 1402, 1396, 1347, 1274, 1204, 1043, 1043, 1019, 1001, 1000, 942, 928, 922, 819, 788, 726, 623, 590, 567, 536, 511, 510, 487, 477, 463, 457, 455, 443, 437, 398, 383, 359, 327, 203, 192, 158, 154, 108, 101, 93, 88, 75, 64, 52, 43, 35, 31, 16, 13]}, "positions_Å": "Si49 6.07 5.06 15.08; H73 5.73 5.46 16.47; Ru81 4.35 6.61 19.04; C82 4.05 4.95 20.46; C83 5.25 4.69 19.71; C84 5.39 3.44 18.89; C85 6.25 5.71 19.75; C86 7.54 5.62 18.99; C87 5.94 6.87 20.54; H88 3.23 4.25 20.30; H89 4.11 5.34 21.46; H90 4.41 3.05 18.62; H91 5.97 3.59 17.98; H92 5.90 2.68 19.48; H93 7.45 5.05 18.07; H94 8.29 5.13 19.61; H95 7.91 6.61 18.75; H96 6.63 7.70 20.45; H97 5.50 6.76 21.52; C98 3.23 5.85 17.69; O99 2.59 5.37 16.87; C100 5.15 7.79 17.77; O101 5.67 8.46 17.00; C102 3.10 7.82 19.84; O103 2.37 8.53 20.36"}, "reactions": [{"sort": "addition of the face's Ge–H to its dmbd ligand and its Ru", "equation": "Ge–H* + Ru(dmbd)(CO)₃ → Ge–Ru(CO)₃(dmbd·H)*", "reacting_bonds": {"where_the_path's_search_began": "at a GeH bonded to three Si, with that group's own hydrogen", "bonds_to_form": ["H74–C87", "Ru81–Ge50"], "bonds_to_break": ["Ge50–H74"], "bonds_free_to_break_or_stay": ["Ru81–C87"]}, "outcome": "Two saddles were found on the path.", "doubts": ["Some of these results are doubtful; see the notes after them."], "values": [{"quantity": "barrier, from the bound molecule to the highest saddle", "eV": {"r²SCAN+rVV10": 1.39, "HSE06-D3(BJ)": 1.38, "optB88-vdW": 1.29, "rev-vdW-DF2": 1.34, "ωB97M-V": 1.54}, "agreement": "The slab's 5 methods with dispersion span 0.25 eV, or 18% of r²SCAN+rVV10's value."}, {"quantity": "energy of the highest saddle, from the reactants apart", "eV": {"r²SCAN+rVV10": 0.82, "HSE06-D3(BJ)": 0.68, "optB88-vdW": 0.56, "rev-vdW-DF2": 0.83, "ωB97M-V": 0.85}, "agreement": "The slab's 5 methods with dispersion agree on the sign, and span 0.29 eV, or 35% of r²SCAN+rVV10's value."}, {"quantity": "reaction energy with all the products on the surface, from the reactants apart", "eV": {"r²SCAN+rVV10": -0.47, "HSE06-D3(BJ)": -0.72, "optB88-vdW": -0.62, "rev-vdW-DF2": -0.37, "ωB97M-V": -0.58}, "agreement": "The slab's 5 methods with dispersion agree on the sign, and span 0.35 eV, or 74% of r²SCAN+rVV10's value."}], "notes": ["HSE06-D3(BJ)'s values are less sure, since the program warned of saddle 1 (dispersion reference change)."], "states": [{"state": "the path's start", "is": "a minimum", "energy_eV": -0.56, "lengths_Å": {"H74–C87": 4.29, "Ru81–Ge50": 4.57, "Ge50–H74": 1.53, "Ru81–C87": 2.2}, "bonded_neighbours_Å": {"Ge50": "H74 1.53, Si47 2.40, Si42 2.40, Si53 2.44", "H74": "Ge50 1.53", "Ru81": "C102 1.91, C98 1.91, C100 1.91, C87 2.20, C82 2.20, C83 2.22, C85 2.23", "C87": "H96 1.08, H97 1.08, C85 1.44, Ru81 2.20"}, "loewdin_charges_e": {"Ge50": 0.01, "H74": -0.04, "Ru81": 0.75, "C87": -0.48, "mean of all atoms": 0.04}, "gap_eV": {"r²SCAN+rVV10": 1.67, "HSE06-D3(BJ)": 2.07}, "dipole_e_Å": 0.12}, {"state": "saddle 1", "is": "a saddle", "energy_eV": 0.82, "lengths_Å": {"H74–C87": 3.02, "Ru81–Ge50": 3.49, "Ge50–H74": 1.59, "Ru81–C87": 2.16}, "angles_deg": {"Ge50–H74–C87": 164, "Ru81–C87–H74": 44, "H74–Ge50–Ru81": 23, "C87–Ru81–Ge50": 105}, "imaginary_wavenumber_per_cm": 65, "bonded_neighbours_Å": {"Ge50": "H74 1.59, Si42 2.41, Si47 2.42, Si53 2.45", "H74": "Ge50 1.59", "Ru81": "C100 1.84, C102 1.93, C98 1.94, C87 2.16, C82 2.17", "C87": "H97 1.09, H96 1.09, C85 1.50, Ru81 2.16"}, "loewdin_charges_e": {"Ge50": 0.06, "H74": -0.1, "Ru81": 0.74, "C87": -0.51, "mean of all atoms": 0.03}, "gap_eV": {"r²SCAN+rVV10": 1.42, "HSE06-D3(BJ)": 1.93}, "dipole_e_Å": -0.22, "other_bonds_since_the_reactants": "Ru81–C83 and Ru81–C85 parted"}, {"state": "intermediate 1", "is": "a minimum", "energy_eV": 0.23, "lengths_Å": {"H74–C87": 2.28, "Ru81–Ge50": 2.86, "Ge50–H74": 1.66, "Ru81–C87": 2.19}, "other_bonds_since_the_reactants": "H74–Ru81 formed, and Ru81–C83 and Ru81–C85 parted"}, {"state": "saddle 2", "is": "a saddle", "energy_eV": 0.35, "lengths_Å": {"H74–C87": 1.75, "Ru81–Ge50": 2.67, "Ge50–H74": 1.9, "Ru81–C87": 2.26}, "angles_deg": {"Ge50–H74–C87": 176, "Ru81–C87–H74": 47, "H74–Ge50–Ru81": 38, "C87–Ru81–Ge50": 95}, "imaginary_wavenumber_per_cm": 695, "bonded_neighbours_Å": {"Ge50": "H74 1.90, Si47 2.42, Si42 2.44, Si53 2.46, Ru81 2.67", "H74": "Ru81 1.67, Ge50 1.90", "Ru81": "H74 1.67, C100 1.92, C98 1.92, C102 1.94, C82 2.18, C87 2.26, Ge50 2.67", "C87": "H96 1.09, H97 1.10, C85 1.50, Ru81 2.26"}, "loewdin_charges_e": {"Ge50": -0.08, "H74": 0.06, "Ru81": 0.69, "C87": -0.46, "mean of all atoms": 0.03}, "gap_eV": {"r²SCAN+rVV10": 1.68, "HSE06-D3(BJ)": 2.07}, "dipole_e_Å": 0.03, "other_bonds_since_the_reactants": "Ru81–C83 and Ru81–C85 parted"}, {"state": "the path's end", "is": "a minimum", "energy_eV": -0.47, "lengths_Å": {"H74–C87": 1.13, "Ru81–Ge50": 2.59, "Ge50–H74": 2.78, "Ru81–C87": 2.6}, "bonded_neighbours_Å": {"Ge50": "Si47 2.42, Si42 2.44, Si53 2.46, Ru81 2.59", "H74": "C87 1.13, Ru81 1.91", "Ru81": "C98 1.84, C100 1.94, C102 1.95, C82 2.16, H74 1.91, Ge50 2.59", "C87": "H96 1.09, H97 1.10, H74 1.13, C85 1.50"}, "loewdin_charges_e": {"Ge50": -0.2, "H74": 0.13, "Ru81": 0.67, "C87": -0.42, "mean of all atoms": 0.03}, "gap_eV": {"r²SCAN+rVV10": 1.64, "HSE06-D3(BJ)": 2.06}, "dipole_e_Å": 0.27, "other_bonds_since_the_reactants": "H74–Ru81 formed, and Ru81–C83 and Ru81–C85 parted"}], "vibrations_at_its_top": {"method": "r²SCAN+rVV10, harmonic, with imaginary wavenumbers written as negative", "moving_atoms": "C9H10O3Ru", "zero_point_energy_less_the_reactants_eV": -0.03, "wavenumbers_per_cm": [3113, 3105, 3057, 3054, 3040, 3037, 3009, 3003, 2993, 2985, 2098, 2032, 2004, 1662, 1476, 1469, 1464, 1460, 1457, 1456, 1392, 1379, 1279, 1183, 1175, 1120, 1118, 1106, 1057, 1016, 990, 986, 921, 785, 765, 716, 639, 605, 566, 560, 536, 522, 511, 497, 488, 465, 441, 434, 425, 329, 322, 304, 261, 219, 190, 156, 123, 97, 95, 91, 85, 72, 66, 62, 58, 32, 28, 25, -92]}, "positions_Å": {"saddle 1": "Si42 6.98 6.84 13.82; Si47 9.78 9.61 13.96; Ge50 8.79 7.74 15.13; Si53 10.54 6.02 15.15; H74 8.26 8.00 16.60; Ru81 8.85 8.92 18.41; C82 8.56 7.13 19.60; C83 7.22 6.70 19.08; C84 6.98 5.22 19.01; C85 6.34 7.67 18.77; C86 4.95 7.48 18.25; C87 6.77 9.09 18.99; H88 8.53 7.33 20.67; H89 9.33 6.38 19.42; H90 7.16 4.77 19.99; H91 5.98 4.96 18.68; H92 7.70 4.75 18.33; H93 4.63 6.44 18.20; H94 4.86 7.91 17.25; H95 4.23 8.02 18.88; H96 6.63 9.40 20.03; H97 6.21 9.79 18.36; C98 10.69 8.38 18.12; O99 11.78 8.03 18.16; C100 9.23 9.81 19.97; O101 9.44 10.36 20.96; C102 8.69 10.52 17.33; O103 8.51 11.50 16.77", "the path's end": "Si42 7.01 6.86 13.88; Si47 9.77 9.57 13.92; Ge50 8.79 7.81 15.25; Si53 10.51 6.05 15.14; H74 6.55 8.06 16.88; Ru81 8.23 8.46 17.70; C82 7.96 6.37 18.18; C83 6.60 6.13 18.77; C84 6.52 4.88 19.60; C85 5.54 6.91 18.49; C86 4.13 6.67 18.92; C87 5.66 8.10 17.59; H88 8.73 5.99 18.87; H89 8.08 5.78 17.26; H90 7.21 4.94 20.44; H91 5.52 4.67 19.98; H92 6.84 4.02 18.99; H93 4.03 5.90 19.68; H94 3.51 6.38 18.06; H95 3.68 7.59 19.31; H96 5.56 9.06 18.10; H97 4.87 8.10 16.82; C98 10.05 8.29 17.89; O99 11.19 8.17 18.04; C100 7.92 8.77 19.59; O101 7.85 8.93 20.72; C102 8.30 10.32 17.14; O103 8.40 11.42 16.83"}, "notes_on_the_results": {"doubts": ["At saddle 1 none of the step's own bonds is clearly forming or breaking: each is either well beyond a bond's length or little changed by the unstable mode, in which H89 moves most. So it's either a very loose saddle or that of another motion on the way, such as a group's turning. Values that rest on it are this path's, and a better path may lie lower."]}}, {"sort": "addition of the face's Si–H to its dmbd ligand and its Ru", "equation": "Si–H* + Ru(dmbd)(CO)₃ → Si–Ru(CO)₃(dmbd·H)*", "reacting_bonds": {"where_the_path's_search_began": "at a SiH bonded to three Ge, with that group's own hydrogen", "bonds_to_form": ["H77–C82", "Ru81–Si53"], "bonds_to_break": ["Si53–H77"], "bonds_free_to_break_or_stay": ["Ru81–C82"]}, "outcome": "Two saddles were found on the path.", "doubts": ["Some of these results are doubtful; see the notes after them."], "values": [{"quantity": "barrier, from the bound molecule to the highest saddle", "eV": {"r²SCAN+rVV10": 1.42, "HSE06-D3(BJ)": 1.41, "optB88-vdW": 1.33, "rev-vdW-DF2": 1.38, "ωB97M-V": 1.56}, "agreement": "The slab's 5 methods with dispersion span 0.23 eV, or 16% of r²SCAN+rVV10's value."}, {"quantity": "energy of the highest saddle, from the reactants apart", "eV": {"r²SCAN+rVV10": 0.85, "HSE06-D3(BJ)": 0.7, "optB88-vdW": 0.61, "rev-vdW-DF2": 0.87, "ωB97M-V": 0.86}, "agreement": "The slab's 5 methods with dispersion agree on the sign, and span 0.26 eV, or 31% of r²SCAN+rVV10's value."}, {"quantity": "reaction energy with all the products on the surface, from the reactants apart", "eV": {"r²SCAN+rVV10": -0.35, "HSE06-D3(BJ)": -0.59, "optB88-vdW": -0.45, "rev-vdW-DF2": -0.22, "ωB97M-V": -0.48}, "agreement": "The slab's 5 methods with dispersion agree on the sign, and span 0.37 eV, or 106% of r²SCAN+rVV10's value."}], "notes": ["HSE06-D3(BJ)'s values are less sure, since the program warned of saddle 1 (dispersion reference change)."], "states": [{"state": "saddle 1", "is": "a saddle", "energy_eV": 0.85, "lengths_Å": {"H77–C82": 3.06, "Ru81–Si53": 3.46, "Si53–H77": 1.53, "Ru81–C82": 2.16}, "angles_deg": {"Si53–H77–C82": 163, "Ru81–C82–H77": 45, "H77–Si53–Ru81": 24, "C82–Ru81–Si53": 106}, "imaginary_wavenumber_per_cm": 77, "bonded_neighbours_Å": {"Si53": "H77 1.53, Ge45 2.40, Ge46 2.40, Ge50 2.45", "H77": "Si53 1.53", "Ru81": "C100 1.83, C98 1.93, C102 1.94, C82 2.16, C87 2.16", "C82": "H89 1.09, H88 1.09, C83 1.50, Ru81 2.16"}, "loewdin_charges_e": {"Si53": 0.25, "H77": -0.12, "Ru81": 0.74, "C82": -0.51, "mean of all atoms": 0.03}, "gap_eV": {"r²SCAN+rVV10": 1.46, "HSE06-D3(BJ)": 1.98}, "dipole_e_Å": -0.2, "other_bonds_since_the_reactants": "Ru81–C83 and Ru81–C85 parted"}, {"state": "the path's end", "is": "a minimum", "energy_eV": -0.35, "lengths_Å": {"H77–C82": 1.13, "Ru81–Si53": 2.52, "Si53–H77": 2.74, "Ru81–C82": 2.6}, "bonded_neighbours_Å": {"Si53": "Ge46 2.40, Ge45 2.43, Ge50 2.47, Ru81 2.52", "H77": "C82 1.13, Ru81 1.92", "Ru81": "C102 1.84, C98 1.94, C100 1.96, C87 2.17, H77 1.92, Si53 2.52", "C82": "H88 1.09, H89 1.10, H77 1.13, C83 1.50"}, "loewdin_charges_e": {"Si53": 0.0, "H77": 0.13, "Ru81": 0.66, "C82": -0.42, "mean of all atoms": 0.03}, "gap_eV": {"r²SCAN+rVV10": 1.65, "HSE06-D3(BJ)": 2.06}, "dipole_e_Å": 0.3, "other_bonds_since_the_reactants": "H77–Ru81 formed, and Ru81–C83 and Ru81–C85 parted"}], "notes_on_the_results": {"doubts": ["At saddle 1 none of the step's own bonds is clearly forming or breaking: each is either well beyond a bond's length or little changed by the unstable mode, in which H89 moves most. So it's either a very loose saddle or that of another motion on the way, such as a group's turning. Values that rest on it are this path's, and a better path may lie lower."]}}, {"sort": "loss of its CO to the gas", "equation": "Ru(dmbd)(CO)₃ → Ru(dmbd)(CO)₂* + CO", "reacting_bonds": {"where_the_path's_search_began": "at a GeH bonded to one Ge and two Si", "bonds_to_break": ["Ru81–C98"], "pairs_that_the_search_drew_together": ["Ru81–H80", "Ru81–Ge56"], "bonds_free_to_break_or_stay": ["Ge56–H80"]}, "outcome": "One saddle was found on the path.", "values": [{"quantity": "barrier, from the bound molecule to the highest saddle", "eV": {"r²SCAN+rVV10": 1.63, "HSE06-D3(BJ)": 1.66, "optB88-vdW": 1.51, "rev-vdW-DF2": 1.55, "ωB97M-V": 1.68}, "agreement": "The slab's 5 methods with dispersion span 0.17 eV, or 10% of r²SCAN+rVV10's value."}, {"quantity": "energy of the highest saddle, from the reactants apart", "eV": {"r²SCAN+rVV10": 1.06, "HSE06-D3(BJ)": 0.95, "optB88-vdW": 0.79, "rev-vdW-DF2": 1.04, "ωB97M-V": 0.99}, "agreement": "The slab's 5 methods with dispersion agree on the sign, and span 0.27 eV, or 25% of r²SCAN+rVV10's value."}, {"quantity": "reaction energy with all the products on the surface, from the reactants apart", "eV": {"r²SCAN+rVV10": 0.35, "HSE06-D3(BJ)": 0.09, "optB88-vdW": 0.11, "rev-vdW-DF2": 0.35, "ωB97M-V": -0.07}, "agreement": "The slab's 5 methods with dispersion disagree on the sign, and span 0.42 eV, or 120% of r²SCAN+rVV10's value."}, {"quantity": "reaction energy with the by-product in the gas, from the reactants apart", "eV": {"r²SCAN+rVV10": 0.48, "HSE06-D3(BJ)": 0.26, "optB88-vdW": 0.29, "rev-vdW-DF2": 0.48, "ωB97M-V": 0.08}, "agreement": "The slab's 5 methods with dispersion agree on the sign, and span 0.40 eV, or 83% of r²SCAN+rVV10's value."}, {"quantity": "desorption energy of the by-product, which includes the surface's relaxation afterwards, with no barrier searched for", "eV": {"r²SCAN+rVV10": 0.12, "HSE06-D3(BJ)": 0.17, "optB88-vdW": 0.18, "rev-vdW-DF2": 0.13, "ωB97M-V": 0.14}, "agreement": "The slab's 5 methods with dispersion agree on the sign, and span 0.06 eV, or 50% of r²SCAN+rVV10's value."}], "states": [{"state": "the saddle", "is": "a saddle", "energy_eV": 1.06, "lengths_Å": {"Ru81–C98": 2.59, "Ru81–H80": 2.09, "Ru81–Ge56": 3.58, "Ge56–H80": 1.57}, "imaginary_wavenumber_per_cm": 90, "bonded_neighbours_Å": {"Ge56": "H80 1.57, Si48 2.40, Si51 2.45, Ge41 2.44", "H80": "Ge56 1.57", "Ru81": "C102 1.87, C100 1.88, C87 2.11, C82 2.22, C85 2.25, C83 2.30", "C98": "O99 1.14"}, "loewdin_charges_e": {"Ge56": 0.08, "H80": -0.08, "Ru81": 0.68, "C98": 0.16, "mean of all atoms": 0.04}, "gap_eV": {"r²SCAN+rVV10": 1.66, "HSE06-D3(BJ)": 2.06}, "dipole_e_Å": 0.3}, {"state": "the path's end", "is": "a minimum", "energy_eV": 0.36, "lengths_Å": {"Ru81–C98": 4.49, "Ru81–H80": 1.64, "Ru81–Ge56": 2.57, "Ge56–H80": 2.42}, "bonded_neighbours_Å": {"Ge56": "Si48 2.43, Si51 2.47, Ge41 2.48, Ru81 2.57", "H80": "Ru81 1.64", "Ru81": "H80 1.64, C100 1.87, C102 1.93, C85 2.20, C87 2.21, C83 2.27, C82 2.29, Ge56 2.57", "C98": "O99 1.13"}, "loewdin_charges_e": {"Ge56": -0.07, "H80": -0.12, "Ru81": 0.68, "C98": 0.26, "mean of all atoms": 0.03}, "gap_eV": {"r²SCAN+rVV10": 1.66, "HSE06-D3(BJ)": 2.06}, "dipole_e_Å": 0.66}, {"state": "the surface after the step", "is": "a minimum", "lengths_Å": {"Ru81–H80": 1.64, "Ru81–Ge56": 2.57, "Ge56–H80": 2.43}, "bonded_neighbours_Å": {"Ge56": "Si48 2.43, Si51 2.47, Ge41 2.48, Ru81 2.57", "H80": "Ru81 1.64", "Ru81": "H80 1.64, C100 1.87, C102 1.93, C85 2.20, C87 2.21, C83 2.28, C82 2.29, Ge56 2.57"}, "loewdin_charges_e": {"Ge56": -0.07, "H80": -0.13, "Ru81": 0.68, "mean of all atoms": 0.03}, "gap_eV": {"r²SCAN+rVV10": 1.66, "HSE06-D3(BJ)": 2.06}, "band_edges_from_the_vacuum_eV": {"r²SCAN+rVV10": {"highest_filled": -4.07, "lowest_empty": -2.4}, "HSE06-D3(BJ)": {"highest_filled": -4.28, "lowest_empty": -2.22}}, "dipole_e_Å": 0.68}]}], "rates": {"about": "Rates are by transition-state theory, from each named method's energies on r²SCAN+rVV10's structures, with a value for each temperature. The spread is the range of the methods' logarithms. rev-vdW-DF2 and optB88-vdW are close kin, so their agreement shows little. Gases are ideal, with their translation, rigid rotation, symmetry number and spin. Calculated vibrations are r²SCAN+rVV10's harmonic ones, of the whole molecule and of the surface's light atoms that it engages. A small imaginary one counts as real, and any under 50 cm⁻¹ is raised to that. Estimated vibrations come from a rule of ours, which turns a gas's rigid motions into soft vibrations and is fitted to calculated ones, so their prefactors are only typical ones. On 919 calculated states, most of them outside that fit, it misses the free energy's thermal part by 12% on average (about 13-fold in a rate at 280 °C), and by far more with bulky ligands, so it's shifted to match a like calculated state where there is one. Every site is taken to cover 0.2 nm², to match the calculated one, to ignore its neighbours and to trap each molecule that strikes it while it's empty. Desorption follows from that by detailed balance. “At once” marks a constant over kT/h, about 10¹³ s⁻¹, where this theory fails and no spread is given. A reaction's rate is how fast an unreacted site is converted for good, if that were its only reaction. A product can fall back until its by-product leaves, or until a further step uses it up, which is assumed to take a second. Only the time that a site spends unreacted is counted, so a rate can exceed that step's. The rate includes the wait for a molecule, so it can't exceed the collisions, and methods that all reach that limit may still differ on the barrier. Tunnelling, other conformers and a weakly bound molecule's free gliding are left out, so the spread isn't the whole error. These are single steps on an ideal face, and not rates of growth.", "celsius": [150, 250, 350, 450], "gas_pressure_Pa": 10, "log10_collisions_with_a_site_per_second": [4.2, 4.1, 4.1, 4.1], "the_whole_molecule": {"vibrations": "calculated", "entropy_of_adsorption_J_per_mol_K_at_250_C_and_1_bar": -190, "desorption": {"log10_rate_constant_per_second": {"r²SCAN+rVV10": [12.3, "at once", "at once", "at once"], "rev-vdW-DF2": ["at once", "at once", "at once", "at once"], "optB88-vdW": [10.4, 11.9, 12.8, "at once"], "HSE06-D3(BJ)": [10.7, 12.1, 13.0, "at once"], "ωB97M-V": [10.8, 12.2, 13.1, "at once"]}}, "log10_share_of_sites_taken_if_it_did_not_react": {"r²SCAN+rVV10": [-8.1, -9.2, -9.9, -10.5], "rev-vdW-DF2": [-8.9, -9.9, -10.5, -10.9], "optB88-vdW": [-6.2, -7.7, -8.7, -9.4], "HSE06-D3(BJ)": [-6.5, -8.0, -8.9, -9.6], "ωB97M-V": [-6.6, -8.0, -9.0, -9.6], "spread": [2.7, 2.2, 1.8, 1.5]}}, "reactions": [{"equation": "Ge–H* + Ru(dmbd)(CO)₃ → Ge–Ru(CO)₃(dmbd·H)*", "note": "By r²SCAN+rVV10 at 250 °C its product mostly falls back, so its rate rests on the assumed further step, and would be higher if that is quicker.", "vibrations": "calculated", "over_its_transition_state_from_the_bound_molecule": {"log10_prefactor_per_second_at_250_C": 12.4, "log10_rate_constant_per_second": {"r²SCAN+rVV10": [-3.9, -0.7, 1.4, 2.9], "rev-vdW-DF2": [-3.2, -0.2, 1.8, 3.3], "optB88-vdW": [-2.6, 0.3, 2.2, 3.6], "HSE06-D3(BJ)": [-3.7, -0.6, 1.5, 3.0], "ωB97M-V": [-5.7, -2.2, 0.1, 1.8], "spread": [3.1, 2.5, 2.1, 1.8]}}, "log10_reverse_rate_constant_per_second": {"r²SCAN+rVV10": [-2.1, 0.6, 2.5, 3.8], "rev-vdW-DF2": [-1.0, 1.5, 3.3, 4.5], "optB88-vdW": [-0.8, 1.7, 3.4, 4.6], "HSE06-D3(BJ)": [-3.3, -0.3, 1.7, 3.1], "ωB97M-V": [-3.8, -0.7, 1.4, 2.9], "spread": [3.0, 2.4, 2.0, 1.7]}, "log10_rate_of_first_reaching_its_product_per_site_per_second": {"r²SCAN+rVV10": [-11.9, -9.9, -8.6, -7.6], "rev-vdW-DF2": [-12.1, -10.1, -8.7, -7.7], "optB88-vdW": [-8.9, -7.5, -6.5, -5.8], "HSE06-D3(BJ)": [-10.2, -8.6, -7.4, -6.6], "ωB97M-V": [-12.3, -10.2, -8.8, -7.8], "spread": [3.4, 2.7, 2.3, 2.0]}, "log10_rate_per_site_per_second_if_it_were_the_only_reaction": {"r²SCAN+rVV10": [-11.9, -10.7, -11.1, -11.4], "rev-vdW-DF2": [-12.1, -11.6, -11.9, -12.2], "optB88-vdW": [-8.9, -9.2, -9.9, -10.4], "HSE06-D3(BJ)": [-10.2, -8.7, -9.1, -9.7], "ωB97M-V": [-12.3, -10.3, -10.2, -10.7], "spread": [3.4, 2.9, 2.8, 2.5]}}, {"equation": "Si–H* + Ru(dmbd)(CO)₃ → Si–Ru(CO)₃(dmbd·H)*", "note": "By r²SCAN+rVV10 at 250 °C its product mostly falls back, so its rate rests on the assumed further step, and would be higher if that is quicker.", "vibrations": "calculated and estimated", "over_its_transition_state_from_the_bound_molecule": {"log10_prefactor_per_second_at_250_C": 12.4, "log10_rate_constant_per_second": {"r²SCAN+rVV10": [-4.2, -1.0, 1.1, 2.7], "rev-vdW-DF2": [-3.7, -0.6, 1.5, 3.0], "optB88-vdW": [-3.1, -0.2, 1.9, 3.3], "HSE06-D3(BJ)": [-4.0, -0.9, 1.3, 2.8], "ωB97M-V": [-5.8, -2.3, 0.0, 1.8], "spread": [2.7, 2.1, 1.9, 1.5]}}, "log10_rate_per_site_per_second_if_it_were_the_only_reaction": {"r²SCAN+rVV10": [-12.3, -11.8, -12.1, -12.3], "rev-vdW-DF2": [-13.0, -13.0, -13.1, -13.2], "optB88-vdW": [-10.1, -10.8, -11.2, -11.6], "HSE06-D3(BJ)": [-10.5, -9.5, -10.1, -10.6], "ωB97M-V": [-12.4, -10.7, -11.0, -11.4], "spread": [2.9, 3.5, 3.0, 2.6]}}, {"equation": "Ru(dmbd)(CO)₃ → Ru(dmbd)(CO)₂* + CO", "vibrations": "calculated and estimated", "over_its_transition_state_from_the_bound_molecule": {"log10_prefactor_per_second_at_250_C": 13.7, "log10_rate_constant_per_second": {"r²SCAN+rVV10": [-5.5, -1.8, 0.7, 2.5], "rev-vdW-DF2": [-4.5, -1.0, 1.4, 3.1], "optB88-vdW": [-4.1, -0.7, 1.7, 3.3], "HSE06-D3(BJ)": [-5.8, -2.0, 0.5, 2.3], "ωB97M-V": [-6.1, -2.3, 0.3, 2.1], "spread": [2.0, 1.6, 1.4, 1.2]}}, "log10_reverse_rate_constant_per_second": {"r²SCAN+rVV10": [3.7, 5.5, 6.7, 7.6], "rev-vdW-DF2": [3.8, 5.6, 6.8, 7.7], "optB88-vdW": [4.0, 5.7, 6.9, 7.8], "HSE06-D3(BJ)": [1.8, 3.9, 5.4, 6.5], "ωB97M-V": [-0.5, 2.1, 3.8, 5.1], "spread": [4.5, 3.6, 3.1, 2.7]}, "desorption_of_its_by_product": {"log10_rate_constant_per_second": {"rev-vdW-DF2": [11.7], "optB88-vdW": [11.1, 11.4, 11.5, 11.7], "HSE06-D3(BJ)": [11.2, 11.5, 11.6, 11.7], "ωB97M-V": [11.5, 11.7]}}, "log10_chance_that_a_colliding_molecule_reacts_before_it_leaves": {"r²SCAN+rVV10": [-17.7, -15.1, -13.4, -12.0], "rev-vdW-DF2": [-17.5, -15.0, -13.2, -11.9], "optB88-vdW": [-14.5, -12.5, -11.2, -10.1], "HSE06-D3(BJ)": [-16.5, -14.1, -12.5, -11.3], "ωB97M-V": [-16.9, -14.5, -12.8, -11.6], "spread": [3.2, 2.6, 2.2, 1.9]}, "log10_rate_per_site_per_second_if_it_were_the_only_reaction": {"r²SCAN+rVV10": [-13.5, -11.0, -9.2, -8.0], "rev-vdW-DF2": [-13.4, -10.9, -9.1, -7.9], "optB88-vdW": [-10.3, -8.4, -7.1, -6.1], "HSE06-D3(BJ)": [-12.3, -10.0, -8.4, -7.2], "ωB97M-V": [-12.7, -10.3, -8.7, -7.5], "spread": [3.2, 2.6, 2.1, 1.9]}}]}, "notes_on_the_results": {"doubts": ["D3's coefficients for Ru switch near these structures, by a step of about 0.10 eV for each such atom, so HSE06-D3(BJ)'s values are less sure."]}, "run_times": ["placing of the adsorbate's starts, by geometry alone: 3 s on 4 vCPUs (AMD EPYC).", "relaxations with a learned potential, and not DFT, 2 runs (103 atoms): 2 to 45 s each on one shared H100.", "anneals by molecular dynamics, and relaxations with a learned potential, and not DFT, 4 runs (101 to 103 atoms): 41 to 69 s each on one shared H100.", "search for poses with the learned potential PET-MAD-S 1.6.0 and D3 (103 atoms): 1,775 s on 16 vCPUs (AMD EPYC).", "r²SCAN+rVV10 relaxation, with the learned potential PET-MAD choosing the steps, 14 runs (80 to 103 atoms): 66 to 550 s each on 16 vCPUs (AMD EPYC, Intel Xeon).", "r²SCAN+rVV10 single point, with a search for lower electronic states, 22 runs (80 to 103 atoms): 100 to 1,009 s each on 16 vCPUs (AMD EPYC, Intel Xeon).", "r²SCAN+rVV10 relaxation of a molecule in the DFT code, with the learned potential PET-MAD choosing the steps (23 atoms): 43 s on 16 vCPUs (AMD EPYC).", "r²SCAN+rVV10 single point of a molecule in the DFT code, with a search for lower electronic states (23 atoms): 45 s on 16 vCPUs (AMD EPYC).", "search for the step's paths with the learned potential PET-MAD and D3(BJ), 3 runs (103 atoms): 3,022 to 3,627 s each on 16 vCPUs (AMD EPYC).", "first guesses at the step's saddles with the learned potential PET-MAD and D3(BJ), 3 runs (103 atoms): 389 to 688 s each on 16 vCPUs (AMD EPYC).", "searches for saddles and their ends with a learned potential, and not DFT, 9 runs (103 atoms): 20 to 203 s each on one shared H100.", "turning groups about their bonds, with no energies, 3 runs: 2 to 3 s each on 4 vCPUs (Intel Xeon).", "checks of the proposed structures with the learned potential PET-MAD and D3(BJ), 3 runs (103 atoms): 125 to 188 s each on 8 vCPUs (Intel Xeon).", "r²SCAN+rVV10 search for saddles and their ends in the DFT code, with the learned potential PET-MAD choosing the steps, 3 runs (103 atoms): 1,582 to 8,333 s each on 32 vCPUs (AMD EPYC).", "r²SCAN+rVV10 search for saddles and their ends in the DFT code, with the learned potential PET-MAD choosing the steps, 4 runs (103 atoms): 2,636 to 7,468 s each on 16 vCPUs (AMD EPYC, Intel Xeon).", "rev-vdW-DF2 single point of a molecule in the DFT code, with a search for lower electronic states (23 atoms): 19 s on 16 vCPUs (AMD EPYC).", "optB88-vdW single point of a molecule in the DFT code, with a search for lower electronic states (23 atoms): 19 s on 16 vCPUs (AMD EPYC).", "HSE06-D3(BJ) single point of a molecule in the DFT code, with a search for lower electronic states (23 atoms): 10 s on one H200.", "ωB97M-V single point of a molecule in the DFT code, with a search for lower electronic states (23 atoms): 23 s on one H200.", "rev-vdW-DF2 single point, with a search for lower electronic states, 2 runs (80 to 103 atoms): 64 to 316 s each on 16 vCPUs (AMD EPYC, Intel Xeon).", "optB88-vdW single point, with a search for lower electronic states, 2 runs (80 to 103 atoms): 111 to 205 s each on 16 vCPUs (AMD EPYC, Intel Xeon).", "HSE06-D3(BJ) single point, with a search for lower electronic states, 2 runs (80 to 103 atoms): 600 to 736 s each on 16 vCPUs (AMD EPYC, Intel Xeon).", "ωB97M-V single point, with a search for lower electronic states (80 atoms): 1,925 s on 16 vCPUs (AMD EPYC).", "rev-vdW-DF2 single points on 4 structures in the DFT code, with a search for lower electronic states, 3 runs (103 atoms): 380 to 491 s each on 16 vCPUs (AMD EPYC, Intel Xeon).", "optB88-vdW single points on 4 structures in the DFT code, with a search for lower electronic states, 3 runs (103 atoms): 330 to 1,051 s each on 16 vCPUs (AMD EPYC, Intel Xeon).", "HSE06-D3(BJ) single points on 4 structures in the DFT code, with a search for lower electronic states, 3 runs (103 atoms): 5,393 to 8,331 s each on 16 vCPUs (Intel Xeon).", "a run of the DFT code that needed more memory, 4 runs (101 to 103 atoms): 1,816 to 3,890 s each on 16 vCPUs (AMD EPYC, Intel Xeon).", "ωB97M-V single points on 4 structures in the DFT code, with a search for lower electronic states, 3 runs (103 atoms): 8,817 to 11,825 s each on 32 vCPUs (AMD EPYC, Intel Xeon).", "r²SCAN+rVV10 relaxation of a molecule in the DFT code, with the learned potential PET-MAD choosing the steps (2 atoms): 19 s on 8 vCPUs (AMD EPYC).", "r²SCAN+rVV10 single point of a molecule in the DFT code, with a search for lower electronic states (2 atoms): 20 s on 8 vCPUs (AMD EPYC).", "rev-vdW-DF2 single point of a molecule in the DFT code, with a search for lower electronic states (2 atoms): 18 s on 8 vCPUs (AMD EPYC).", "optB88-vdW single point of a molecule in the DFT code, with a search for lower electronic states (2 atoms): 17 s on 8 vCPUs (AMD EPYC).", "HSE06-D3(BJ) single point of a molecule in the DFT code, with a search for lower electronic states (2 atoms): 17 s on 8 vCPUs (AMD EPYC).", "ωB97M-V single point of a molecule in the DFT code, with a search for lower electronic states (2 atoms): 22 s on 8 vCPUs (AMD EPYC).", "r²SCAN+rVV10 force constants by finite differences in the DFT code, 12 runs (23 to 103 atoms): 159 to 4,477 s each on 16 vCPUs (AMD EPYC, Intel Xeon).", "ωB97M-V single point, with a search for lower electronic states (103 atoms): 1,621 s on 32 vCPUs (AMD EPYC)."]}